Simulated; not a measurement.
{"formula": "Nd6PuO12", "space_group": "R-3", "property": "band gap", "method": {"name": "HSE06, without phonons or spin–orbit coupling", "program": "our DFT code", "known_error": "We have no test on such magnets, and in our tests on four magnetic dioxides of actinides HSE06 missed the measured gap by 0.3 eV on average."}, "notes": ["Real 4f levels can lie within the gap, and absorb light below it.", "Spin–orbit coupling, which is left out, splits a partly filled f shell, and may change this gap markedly.", "Coordinates of k are in the reciprocal axes of the conventional cell.", "The remaining notes are on the crystal's structure and ground state.", "Nd is calculated as trivalent, with its 4f electrons held in the core, so their moment and levels are left out. Its PAW file is pslibrary's, regenerated with an added f projector that was set by agreement with VASP.", "A partly filled 5f shell has several states in r²SCAN, and a calculation can end in one that is up to 0.1 eV per atom above the lowest, with another gap and another ranking of the magnetic orders.", "r²SCAN puts the filled 5f levels of plutonium too high and the empty ones too low, so the real gap may be much wider than r²SCAN's, as it was by 1.5 to 2 eV in our tests of three dioxides.", "The ground state's values with spin–orbit coupling are our DFT code's without it, plus the changes that VASP finds in r²SCAN, since our DFT code can't add it with our PAW files that hold 4f electrons in the core.", "r²SCAN can choose the wrong magnetic order, or give one to a crystal that really has none."], "caution": "The crystal's structure or ground state is in some doubt; see the notes after the results.", "values": {"band_gap_eV": 2.71, "gap_type": "direct", "valence_top_at": "zone-boundary point k = (0, 1, 0.5)", "conduction_bottom_at": "zone-boundary point k = (0, 1, 0.5)", "least_direct_gap_eV": 2.71, "band_gap_with_spin_orbit_eV": null}, "structure": {"cell": {"a": 10.28, "c": 9.793}, "sites": [["Nd", "18f", 0.0433, 0.2547, 0.6435], ["Pu", "3a", 0, 0, 0], ["O", "18f", 0.0353, 0.2245, 0.4018], ["O", "18f", 0.0417, 0.1914, 0.8917]], "relaxed_in": "r²SCAN", "starting_structure": "a calculated one from the Alexandria database"}, "ground_state": {"method": "r²SCAN", "program": "our DFT code", "energy_above_hull_meV_per_atom": 0, "band_gap_eV": 0.99, "band_gap_with_spin_orbit_eV": 0.89, "magnetic_order_without_4f_moments": "ferromagnetic", "kind_of_order_is_decided_in_this_method": false}, "notes_on_the_results": {"notes": ["Both edges belong to the majority spin.", "The conduction bands are as low at the zone-boundary point k = (0.5, 0.5, 0), to within 0.01 eV.", "HSE06 with spin–orbit coupling isn't set up here for magnets. The change that the coupling makes in VASP's r²SCAN would leave a gap of 2.61 eV, but what it does to this partly filled shell there needn't hold in HSE06.", "The remaining notes are on the crystal's structure and ground state.", "The ground state's moments on plutonium are the spins alone, without the orbital moments that spin–orbit coupling brings. The real moments on plutonium, and their order, may be quite different, or they may vanish.", "The magnetic order is undecided, since the lowest states are too close to rank with confidence.", "A distortion to a lower symmetry strains the crystal by up to 0.2% and shifts atoms by up to 0.02 Å, which is averaged out in the structure that is given.", "The ground state's band edges weren't searched for again with spin–orbit coupling, so its gap with that may be too wide."]}, "run_times": {"this_property": ["Our DFT code, HSE06 single point with band energies, 2 runs (19 atoms, 3×3×3 k-mesh, bands at 7 k-points, spin-polarised): 14 to 22 min each on 16 vCPUs (Intel Xeon).", "Our DFT code, PBEsol+U single point, 2 runs (19 atoms, 12 k-points, spin-polarised): 28 to 40 s each on 4 vCPUs (Intel Xeon).", "Our DFT code, PBEsol+U search for the lowest filling of the orbitals (19 atoms, 12 k-points, spin-polarised, light settings): 2.3 min on 4 vCPUs (Intel Xeon).", "Together these used 9.8 vCPU-hours."]}}